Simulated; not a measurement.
{"step": "IrF6* + Si* → IrF5* + SiF*", "face": "Ir(211)", "about": "Part of a network of reactions for the thermal atomic layer deposition of Ir on itself. The slab was cut from the crystal at rev-vdW-DF2's lattice (a = 3.859 Å), and is 8.5 Å thick, with its lowest 50% of atoms held. It has (111) terraces three atoms wide, between (100) steps. In rev-vdW-DF2's tests of this slab with Cl, CO and an adatom, a finer k-mesh than the energies' moved an energy of adsorption by up to 0.008 eV (0.4%), a wider cell (where the site was the same) by 0.009 eV (0.5%), and more held layers by 0.02 eV (1.2%), where the percentages are of those energies' mean size.", "method": "Plane-wave PAW DFT in our DFT code. rev-vdW-DF2 made the structures and vibrations, from starts that learned potentials proposed, and r²SCAN+rVV10, optB88-vdW and RPBE are single points on those structures. optB88-vdW is close kin to rev-vdW-DF2, so their agreement shows little, and RPBE has no dispersion, so it binds large fragments too weakly. A star marks what is adsorbed. Each fragment is alone in its cell on a clean face, where a film that grows is crowded and rough. Energies are electronic, with no zero-point energy unless they say so. The slab is Ir72, with its lowest 36 atoms held, in a cell of 1.09 nm² by 25 Å, with a dipole correction. Its k-mesh is 2×2 shifted for structures and 3×3 shifted for energies, which are extrapolated from a Gaussian smearing of 0.2 eV. Each energy had a search for lower electronic states. rev-vdW-DF2's also tested for a magnet, and the other methods have spin only where it found one. Wavenumbers are with the slab held still, so by the reduced mass the stretch of a bond to one of its atoms is too low, by up to about half where that atom is much the lighter. Reactants and products are each at their lowest found, and apart, from runs that aren't among those timed here. For a metal complex that any cycle doses, a whole silane, H2, O2, O3 and N2O, that is only among the forms in which it lands from the gas. Atoms count as bonded within 1.22 times the sum of their covalent radii plus 0.1 Å, and hollows of different stacking aren't told apart.", "search": "The learned potential PET-MAD began 18 scans and 40 guesses with the bonds half made, and refined the lowest, which it also tried at 24 other places. Another learned potential climbed from 32 copies of the lowest tops. DFT tried 1 of the lowest paths, and a lower one may exist. Moves between sites and conformers are taken to be faster than the step. One calculator jumped between all these structures, which is the likely cause of any warning on its trajectory's energy.", "known_errors": ["Against 15 barriers of small molecules on Ru, Rh, Ir and NiAl, derived from measurements (three are those of functionals that match molecular beams, one of them RPBE), the mean absolute error was 0.41 eV (46% of the mean size) in rev-vdW-DF2, 0.50 (55%) in r²SCAN+rVV10, 0.35 (39%) in optB88-vdW and 0.16 (18%) in RPBE. On average rev-vdW-DF2 put the 7 from the gas 0.56 eV (77%) too low, the 5 splittings on the surface 0.29 eV (31%) too low and the 3 recombinations 0.28 eV (22%) too high. In rev-vdW-DF2, 29 differences between them of over 0.2 eV (0.87 on average) were 58% off, and 86% had the right sign. So rev-vdW-DF2 missed our pass mark (0.2 eV and 25%, with differences under 50% off and 85% right in sign). RPBE met it. Trends between faces are barely tested. No measured case had a halogen, a precursor or a large ligand, or was on Mo or a silicide.", "In all 26 whole reactions that were checked against tabulated enthalpies (of metal halides, carbonyls and RuO₄), all four methods put the way from the gaseous precursor to the film too far uphill, by a mean 1.6 to 1.9 eV a molecule (47% to 57% of the mean size). Their spread doesn't show this error, and how it's shared among the steps is unknown.", "A random 162 steps were searched again on PET-MAD alone, about three times as hard and from another seed. In rev-vdW-DF2 its top was over 0.1 eV lower (about 14% of a typical barrier) in 24, and that much higher in 11. Only 10 of the lower ones were converged saddles that lead to the products, and those were at most 0.5 eV lower.", "As a test of the program alone, VASP made r²SCAN+rVV10 single points on the same structures for 1099 steps of smaller fragments without spin. Its barriers differed from our DFT code's by a mean 0.004 eV (0.6% of their mean size), and by at most 0.03."], "outcome": "The top is a saddle that was converged on DFT's forces, with a negative curvature along its mode. DFT relaxations from its two sides gave the structures before and after it. Those could stop at 0.05 eV/Å, so either may be a shelf and no true minimum.", "top_above_the_reactants_eV": {"rev-vdW-DF2": 0.32, "r²SCAN+rVV10": 0.3, "optB88-vdW": 0.3, "RPBE": 0.5, "range": "0.20 eV, 56% of their mean size (0.02 eV without RPBE)"}, "reaction_energy_eV": {"rev-vdW-DF2": -2.77, "r²SCAN+rVV10": -3.13, "optB88-vdW": -2.75, "RPBE": -2.37, "range": "0.76 eV, 28% of their mean size (0.38 eV without RPBE)", "signs": "agree"}, "rates": {"about": "By transition-state theory, at kT/h over the highest in free energy of the top and the two sides, with no tunnelling, diffusion or count of equivalent paths. Where two fragments meet, a constant is per site, and is to be multiplied by both coverages. The adsorbate's atoms vibrate harmonically on a rigid slab, with imaginary modes and those under 50 cm⁻¹ raised to that, which understates the entropy of what is loosely bound.", "°C": [200, 300, 400], "forward": {"rev-vdW-DF2_zero_point_change_to_the_top_eV": -0.04, "rev-vdW-DF2_prefactor_over_the_top_at_300_°C_per_s": "5.0e+12", "log10_rate_constant_per_s": {"rev-vdW-DF2": [9.7, 10.2, 10.6], "r²SCAN+rVV10": [9.9, 10.4, 10.8], "optB88-vdW": [9.9, 10.4, 10.8], "RPBE": [7.7, 8.6, 9.3], "range": [2.2, 1.8, 1.5], "range_without_RPBE": [0.2, 0.2, 0.2]}}, "backward": {"rev-vdW-DF2_zero_point_change_to_the_top_eV": -0.04, "rev-vdW-DF2_prefactor_over_the_top_at_300_°C_per_s": "8.6e+12", "log10_rate_constant_per_s": {"rev-vdW-DF2": [-19.6, -13.9, -9.9], "r²SCAN+rVV10": [-23.2, -16.9, -12.4], "optB88-vdW": [-19.1, -13.5, -9.5], "RPBE": [-17.3, -12.0, -8.2], "range": [5.9, 4.9, 4.2], "range_without_RPBE": [4.1, 3.4, 2.9]}}}, "in_rev-vdW-DF2": {"apart": {"IrF6*": "Ir to 1 Ir; F to 1 Ir (×3)", "Si*": "Si to 5 Ir", "IrF5*": "Ir to 2 Ir; F to 1 Ir (×3)", "SiF*": "Si to 4 Ir"}, "along_the_path": {"before": {"eV_against_the_top_on_the_structures_mesh": -0.04, "parting_Ir1–F3_Å": 2.16, "forming_F3–Si8_Å": 2.76, "bonded": "Ir to 1 Ir; F to 1 Ir (×4); Si to 4 Ir"}, "top": {"eV_against_the_top_on_the_structures_mesh": 0.0, "parting_Ir1–F3_Å": 2.37, "forming_F3–Si8_Å": 2.42, "bonded": "Ir to 1 Ir; F to 1 Ir (×4); Si to 4 Ir"}, "after": {"eV_against_the_top_on_the_structures_mesh": -2.5, "parting_Ir1–F3_Å": 5.04, "forming_F3–Si8_Å": 1.59, "bonded": "Ir to 1 Ir; F to 1 Ir (×2); Si to 4 Ir"}}, "at_the_top": {"bonds_to_the_slab_Å": {"Ir1–Ir(s)": [2.53], "F2–Ir(s)": [2.35], "F3–Ir(s)": [2.13], "F5–Ir(s)": [2.05], "F7–Ir(s)": [2.25], "Si8–Ir(s)": [2.4, 2.42, 2.43, 2.44]}, "own_bonds_Å": {"Ir1–F2": 2.02, "Ir1–F4": 1.88, "Ir1–F5": 2.08, "Ir1–F6": 1.88, "Ir1–F7": 2.1}, "bader_charge_e": -0.44, "bader_charges_e": {"Ir1": 1.77, "F2": -0.56, "F3": -0.63, "F4": -0.47, "F5": -0.54, "F6": -0.5, "F7": -0.58, "Si8": 1.05}, "work_function_eV": {"clean": 5.53, "with_it": 6.8}, "d_band_centre_of_the_bonded_atoms_when_clean_eV": -2.03, "largest_move_of_a_slab_atom_Å": 0.11, "wavenumbers_cm-1": "194i 35 45 76 105 118 142 162 184 193 210 232 245 250 265 265 291 355 367 390 441 453 612 628", "structure_Å": "Ir1 0.00 0.00 2.41; F2 1.70 -1.10 2.29; F3 -0.55 -2.04 1.33; F4 0.39 1.14 3.86; F5 1.32 1.39 1.61; F6 -1.16 -1.05 3.46; F7 -1.59 1.34 2.14; Si8 -1.69 -4.04 0.60; Ir(s) 0.36 0.59 -0.02; Ir(s) 2.49 -1.23 0.08; Ir(s) 0.05 -1.95 -0.72; Ir(s) -1.83 2.23 0.09; Ir(s) -2.45 -2.82 -1.36; Ir(s) -0.29 -4.57 -1.31; Ir(s) -1.79 -6.40 0.06; Ir(s) -3.94 -4.63 0.04"}}, "run_times": ["a search for a fragment's poses with the learned potential PET-MAD (79 atoms): 738 s on 16 vCPUs (AMD EPYC).", "a search for a step's saddles with the learned potential PET-MAD (80 atoms): 1,519 s on 16 vCPUs (Intel Xeon).", "rev-vdW-DF2 search for a saddle and its ends in our DFT code, with the learned potential PET-MAD choosing the steps (80 atoms): 1,072 s on 16 vCPUs (Intel Xeon).", "rev-vdW-DF2 relaxation of a slab in our DFT code (72 atoms): 37 s on 16 vCPUs (AMD EPYC).", "rev-vdW-DF2 single point on a slab in our DFT code, with a search for lower electronic states, 3 runs (72 to 80 atoms): 23 to 674 s each on 16 vCPUs (AMD EPYC, Intel Xeon).", "r²SCAN+rVV10 single point on a slab in our DFT code, with a search for lower electronic states, 2 runs (72 to 80 atoms): 120 to 287 s each on 16 vCPUs (AMD EPYC).", "optB88-vdW single point on a slab in our DFT code, with a search for lower electronic states, 2 runs (72 to 80 atoms): 48 to 60 s each on 16 vCPUs (AMD EPYC).", "RPBE single point on a slab in our DFT code, with a search for lower electronic states, 2 runs (72 to 80 atoms): 37 to 139 s each on 16 vCPUs (AMD EPYC, Intel Xeon).", "searches for saddles and their ends with a learned potential, and not DFT (80 atoms): 44 s on one shared H100.", "rev-vdW-DF2 force constants of an adsorbate by finite differences in our DFT code, 2 runs (80 atoms): 488 to 577 s each on 16 vCPUs (AMD EPYC)."]}